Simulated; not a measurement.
{"formula": "B4C", "space_group": "Cm", "property": "relaxed structure and ground state", "method": {"name": "PBE0", "program": "dft", "in_general": "The crystal is relaxed with density functional theory in a plane-wave PAW code, using PBE0, a hybrid functional with a quarter of exact exchange, with spin. DFT starts from a learned potential's guess (PET-MAD or PET-OMat) where that lies near the starting structure, and from the starting structure too where the guess goes far. A few collinear magnetic orders are tried wherever a moment survives, and the relaxation keeps the starting symmetry unless such an order lowers it. All this is at 0 K, for perfectly ordered crystals, without zero-point energy, spin–orbit coupling, a Hubbard U or long-range dispersion forces. Here r²SCAN relaxes each crystal first and searches its magnetic orders. PBE0 then relaxes it again on a coarser k-mesh, and its energy is corrected to the usual mesh by the change that r²SCAN shows between the two. In HSE06, where we tested it, that leaves an error of about 2 meV per atom in an insulator, and up to 20 in a metal. Where both functionals give a crystal no moments and a gap of over 0.15 eV, and r²SCAN shows that the coarser mesh displaces its structure, that is corrected in the same way.", "caveats": ["Real boron carbide has mostly B₁₁C icosahedra and C–B–C chains, and is rhombohedral because the C takes different places in different icosahedra. In this ordered monoclinic model it always takes the same."]}, "structure": {"cell": {"a": 8.73, "b": 5.579, "c": 5.03, "beta": 118.82}, "sites": [["B", "2a", 0, 0, 0], ["B", "2a", 0.1851, 0, 0.6573], ["B", "2a", 0.3832, 0, 0.6313], ["B", "2a", 0.6938, 0, 0.8081], ["B", "4b", 0.0247, 0.1624, 0.3241], ["B", "4b", 0.1326, 0.2565, 0.1184], ["B", "4b", 0.2507, 0.2542, 0.5141], ["B", "4b", 0.3562, 0.1608, 0.3038], ["C", "2a", 0.1963, 0, 0.9951], ["C", "2a", 0.5725, 0, 0.9236], ["C", "2a", 0.8177, 0, 0.7005]], "relaxed_in": "PBE0", "starting_structure": "a calculated one from the Materials Project", "before_relaxation": {"space_group": "Cm", "cell": {"a": 8.755, "b": 5.594, "c": 5.046, "beta": 118.8}, "sites": [["B", "2a", 0, 0, 0], ["B", "2a", 0.1852, 0, 0.6566], ["B", "2a", 0.3833, 0, 0.631], ["B", "2a", 0.6939, 0, 0.8082], ["B", "4b", 0.0248, 0.1625, 0.3239], ["B", "4b", 0.1327, 0.2569, 0.1184], ["B", "4b", 0.2509, 0.2544, 0.5141], ["B", "4b", 0.3566, 0.161, 0.3039], ["C", "2a", 0.1964, 0, 0.9943], ["C", "2a", 0.5729, 0, 0.9228], ["C", "2a", 0.8176, 0, 0.7012]]}}, "values": {"volume_Å3_per_atom": 7.15, "density_g_per_cm3": 2.56, "formation_energy_eV_per_atom": -0.121, "band_gap_eV": 4.52, "least_direct_gap_eV": 4.86, "magnetic_order": "none"}, "notes_on_the_results": {"notes": ["Relaxed B₄C: space group Cm, 15 atoms in the primitive cell, 7.15 Å³ per atom, 2.56 g/cm³", "Neighbours: B1 and B6 have 2 C at 1.58 to 1.75 Å and 4 B at 1.75 to 1.79 Å. B2, B3 and B7 have 1 C at 1.60 to 1.65 Å and 5 B at 1.74 to 1.82 Å. B4 has 2 C at 1.42 and 1.43 Å (179° apart). B5 has 6 B at 1.73 to 1.82 Å. B8 has 5 B (1 at 1.73, 1 at 1.78 and 3 at 1.79 Å) and 1 C at 1.75 Å. C1 has 6 B (1 at 1.65, 1 at 1.73 and 4 at 1.75 Å). C2 and C3 have 4 B at 1.42 to 1.61 Å.", "Formation energy: −0.121 eV per atom, from α-rhombohedral B (space group R-3m) and graphite (space group P6_3/mmc).", "Magnetism: no moments.", "r²SCAN had relaxed the crystal to 7.22 Å³ per atom.", "Band gap (PBE0): 4.52 eV, indirect, from the zone-boundary point k = (1, 0, 0) to the zone-boundary point k = (0, 0, 0.5). The least direct gap is 4.86 eV, at the zone-boundary point k = (1, 0, 0). On this structure r²SCAN's gap is 3.22 eV, and its least direct gap is 3.48 eV. Here k is in the reciprocal axes of the conventional cell."]}, "run_times": {"this_calculation": ["The learned potential PET-MAD, first guess at the structure, which DFT may not use (15 atoms): 10 s on 4 vCPUs (AMD EPYC).", "r²SCAN single point, 2 runs (15 atoms): 2 s (3×3×3 k-mesh) and 24 s (80 k-points, spin-polarised) on 4 vCPUs (Intel Xeon).", "r²SCAN single point, 2 runs (15 atoms, 392 k-points): 6 to 22 s each on 16 vCPUs (Intel Xeon).", "r²SCAN relaxation (15 atoms, 80 k-points, 6 steps): 49 s on 4 vCPUs (Intel Xeon).", "PBE0 relaxation (15 atoms, 3×3×3 k-mesh, 5 steps): 27 s on 16 vCPUs (Intel Xeon).", "r²SCAN single point with band energies (15 atoms, 80 k-points, bands at 151 k-points): 12 s on 16 vCPUs (Intel Xeon).", "r²SCAN single point with band energies (15 atoms, 80 k-points, bands at 22 k-points): 5 s on 4 vCPUs (Intel Xeon).", "PBE0 single point with band energies (15 atoms, 60 k-points, bands at 4 k-points): 79 s on 16 vCPUs (Intel Xeon).", "Together these used 45 vCPU-minutes."]}}